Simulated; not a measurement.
{"formula": "Cr(PO4)F", "space_group": "P-1", "property": "magnetocrystalline anisotropy and orbital moments", "method": {"name": "r²SCAN with spin–orbit coupling, in the projected form, by second variation, without the spins' canting", "program": "dft", "known_error": "Our tests hardly cover such a crystal, and so don't give its error. r²SCAN has no unique form for spins that can tilt. On 60 random magnets with small cells, in the DFT code but with older PAW data and coarser k-meshes, the spin–orbit part in its multicollinear form, which we trust less, differed from the projected form's by a median of 21%, and had the other sign for 6."}, "notes": ["The anisotropy is for 0 K, and includes the dipolar energy. We haven't tested the orbital moments against measurements.", "An element's sites are numbered as they come in the structure.", "The remaining notes are on the crystal's structure and ground state.", "r²SCAN+U can choose the wrong magnetic order, or give one to a crystal that really has none."], "caution": "Some of these results are doubtful; see the notes after them.", "structure": {"cell": {"a": 5.057, "b": 5.091, "c": 7.16, "alpha": 107.14, "beta": 109.05, "gamma": 96.7}, "sites": [["Cr", "1a", 0, 0, 0], ["Cr", "1b", 0, 0, 0.5], ["P", "2i", 0.3268, 0.6465, 0.2621], ["O", "2i", 0.1266, 0.6833, 0.3853], ["O", "2i", 0.2592, 0.7961, 0.0993], ["O", "2i", 0.2949, 0.334, 0.1456], ["O", "2i", 0.3627, 0.2293, 0.5789], ["F", "2i", 0.1136, 0.9404, 0.7633]], "relaxed_in": "r²SCAN+U (U = 1 eV on Cr)", "starting_structure": "a calculated one from the Materials Project"}, "values": {"anisotropy_constant_MJ_per_m3": 0.061, "anisotropy_energy_meV_per_magnetic_atom": 0.031, "easy_axis": "[0.03 1 0.21]", "hard_axis": "[0.24 0.06 1]", "direction_is_clear_of_the_known_error": false, "spin_magnetisation_T": 0.29, "orbital_moments_μB": {"spins along [0.03 1 0.21]": {"Cr1": -0.04, "Cr2": -0.036, "O4": 0.0}, "spins along [1 0.20 0.16]": {"Cr1": -0.031, "Cr2": -0.038, "O4": 0.002}}}, "ground_state": {"method": "r²SCAN+U", "program": "dft", "energy_above_hull_meV_per_atom": 45, "magnetic_order": "ferromagnetic"}, "notes_on_the_results": {"notes": ["These values may be far off, even in sign, since it is an insulator whose Cr has 2 of one spin's d orbitals, and none of the other's, over 80% full.", "Spin–orbit coupling is added to the collinear state by second variation. In r²SCAN the spin moments within atomic spheres are Cr1 1.74, Cr2 1.72, O2 −0.04, O4 −0.04, F 0.04 μB. This calculation leaves out the U, so its moments and gap differ from the ground state's. Without spin–orbit coupling, and on a rough k-mesh, the gap is about 0.2 eV.", "The easiest direction comes out as [0.03 1 0.21]. Spins along [1 0.20 0.16] cost 0.0308 meV per magnetic atom more, and along [0.24 0.06 1], the hardest, 0.2264. The barrier between the first two is K = 0.061 MJ/m³, to within about 0.001 from the k-points and their smearing. K is less than semilocal functionals usually miss by in an insulator, so which direction is easier isn't settled.", "In meV per magnetic atom, the energy along [1 0.20 0.16] less that along [0.03 1 0.21] is made of +0.0313 from spin–orbit coupling in second variation and −0.0005 from the dipolar fields between the atoms (without a sample's shape). Half the change in each element's spin–orbit energy is Cr +0.0277, P +0.0000, O +0.0033, F +0.0002. That splits what two elements cause together equally between them, and would add up to the first part if second order were exact.", "Orbital moments are means over a site's atoms, projected on orthogonalised (Löwdin) atomic orbitals, in second variation, and positive where parallel to the atom's spin.", "The anisotropy field 2|K|/M would be 0.53 T and the hardness 0.96, but no field, magnetic hardness or energy product is given as a value, since K's sign isn't settled.", "The dipolar part is summed over the spin density of the run without spin–orbit coupling. It leaves out each atom's field on itself, taking an atom to be all the points that lie nearest to it. With touching spheres as the atoms, it would be −0.0004 meV per magnetic atom, in place of −0.0005.", "In its projected form, r²SCAN sees the spin density only along the direction that is being tested, so a tilt of the spins away from that direction has no exchange field. Symmetry lets the spins cant when they lie along some of these directions. The projected form leaves out the energy of that canting, which can exceed the whole anisotropy, and reverse its sign. Second variation in the multicollinear form, which includes canting but can also give an ion a false anisotropy, above all one of spin ½, would make the whole energy along [1 0.20 0.16] less that along [0.03 1 0.21] +0.0123 meV per magnetic atom, in place of +0.0308.", "The finest k-mesh has 768 points, with a smearing of 0.05 eV. The directions are compared by their free energies at that smearing. The PAW data and the cutoff, of 627 eV, are the defaults of the DFT code.", "The remaining notes are on the crystal's structure and ground state.", "The gap depends on the magnetic order: on the k-points of the final runs in r²SCAN+U, an order with opposed spins at +4.5 meV per Cr has a gap about 0.5 eV wider than the given order's.", "In our tests on oxides of tetravalent or pentavalent Cr, so narrow a gap in r²SCAN with a U was typically a quarter of HSE06's. So it may be several times too narrow, though the only one that we could set against measurement was too wide."]}, "run_times": {"this_property": ["r²SCAN single point (14 atoms, 96 k-points, spin-polarised): 35 s on 4 vCPUs (Intel Xeon).", "NumPy and SciPy, dipolar sum over the spin density: 8 s on 4 vCPUs (Intel Xeon).", "r²SCAN single point with force-theorem magnetic anisotropy, continued from the converged state, 2 runs (14 atoms, 96 k-points, 768-point k-mesh for the non-self-consistent bands, spin-polarised): 4.8 to 5.9 min each on 4 vCPUs (Intel Xeon).", "Together these used 46 vCPU-minutes."]}}